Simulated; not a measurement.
{"formula": "Cu2GaRuO4", "space_group": "P-3m1", "property": "refractive index and optical absorption", "method": {"name": "r²SCAN by independent particles, moved to HSE06's gap, without excitons, local fields, phonons or spin–orbit coupling", "program": "dft", "known_error": "We have no test on magnets, and in our tests on 54 other crystals with direct gaps over 1.2 eV, it missed the refractive index measured below the gap by 3% on average."}, "notes": ["The onsets share the error of HSE06's gap. In our one test on a magnet of a 4d or 5d metal HSE06's gap was about 2 eV wider than the measured one, and in 44 magnetic insulators of 3d metals it missed by 0.7 eV on average.", "The remaining notes are on the crystal's structure and ground state.", "r²SCAN binds monovalent Cu in oxides too weakly against divalent Cu and the metal, by about 0.1 eV for each Cu atom in our test against measurement. So it makes Cu₂O unstable against CuO and Cu, though the real one is stable.", "r²SCAN can choose the wrong magnetic order, or give one to a crystal that really has none."], "caution": "Some of these results are doubtful; see the notes after them.", "structure": {"cell": {"a": 2.977, "c": 11.647}, "sites": [["Cu", "2d", "1/3", "2/3", 0.2457], ["Ga", "1a", 0, 0, 0], ["Ru", "1b", 0, 0, 0.5], ["O", "2d", "1/3", "2/3", 0.0864], ["O", "2d", "1/3", "2/3", 0.403]], "relaxed_in": "r²SCAN", "starting_structure": "a calculated one from the Open Quantum Materials Database"}, "values": {"refractive_index_at_long_wavelengths": 2.76, "electronic_permittivity": 7.6, "refractive_index_at_589_nm": 3.23, "refractive_index_at_589_nm_by_polarisation": {"across c": 3.48, "along c": 2.68}, "birefringence_at_long_wavelengths": 0.53, "birefringence_at_589_nm": 1.087, "abbe_number": null, "onset_of_direct_absorption_at_1_per_μm_eV": 1.83, "onset_above_band_gap_eV": 0.18, "onset_of_direct_absorption_at_10_per_μm_eV": 2.05, "direct_absorption_at_589_nm_per_μm": 13, "efficiency_of_an_ideal_solar_cell_0.5_μm_thick_by_direct_absorption_percent": 23.5}, "ground_state": {"method": "r²SCAN", "program": "dft", "energy_above_hull_meV_per_atom": 70, "magnetic_order": "antiferromagnetic"}, "notes_on_the_results": {"notes": ["Every transition is moved up by 1.06 eV, which makes the least direct gap 1.73 eV, as in HSE06. The band gap in HSE06 is 1.65 eV, and without phonons nothing is absorbed between the two.", "The transition across r²SCAN's least direct gap is forbidden or nearly so: its Kane energy 2|p|²/m is under 0.01 eV. The first transition at that point whose mean Kane energy is 1 eV or more lies 2.35 eV higher.", "Some polarisation reaches 1 per μm at 1.82 eV, and at 2.02 eV all of them do, a spread of 0.19 eV. By axis, it is first reached at 1.83 eV across c and 1.98 eV along c.", "Up to 9 eV, the mean ε₂, smoothed by 0.1 eV, has peaks of 8.2 at 2.4 eV, 7.8 at 4.0 eV and 8.2 at 4.7 eV.", "Light of 589 nm lies above the direct gap, so the index there is the real part of a complex one, which we haven't tested and which can change fast with the wavelength. The mean index doesn't rise from 656 nm to 486, where it is 3.35 and 2.94, so it has no Abbe number.", "Sunlight (AM1.5G) offers 24.0 mA/cm² above the band gap of 1.65 eV, of which a film 500 nm thick on a mirror, with no reflection at its front, absorbs 18.9 by direct transitions. With only the radiative loss of a perfect absorber with that gap, a film's efficiency would be 23.5%. That is as uncertain as the absorption near the edge.", "The shift exceeds the gap that it corrects, so the strength of the absorption near the edge is uncertain. Where that absorption is strong, the index is uncertain too, even at long wavelengths. In a magnet one shift for all transitions is crude, and those within an ion's own shell, which colour many such crystals, are missing. Its magnetic order, with its orbitals, has less symmetry than the given structure, and so adds to any difference between polarisations. Domains, or warmth, would average that part out.", "The order of its spins splits polarisations that the given structure makes alike, so the spread of the onsets is unsure, and the birefringence may owe something to that order.", "HSE06 can hold up moments and open a false gap in a compound of a 4d or 5d metal that is really a metal, as many ruthenates and molybdates are.", "The remaining notes are on the crystal's structure and ground state.", "In its magnetic order, a distortion strains the crystal by up to 2.5% and shifts atoms by up to 0.07 Å, which is averaged out in the structure that is given.", "Without a U, the gap in r²SCAN of a compound with moments on an open d shell can be several times too narrow.", "The ground state leaves out spin–orbit coupling, which is strong on Ru, and can change or remove the moments, and with them the order and any gap."]}, "run_times": {"this_property": ["HSE06 single point with band energies (32 atoms, 24 k-points, bands at 9 k-points, spin-polarised): 91 s on 32 vCPUs (Intel Xeon).", "r²SCAN single point with independent-particle optics (32 atoms, 576 k-points, 285 bands, k·p interpolation between the k-points, spin-polarised): 14 min on 16 vCPUs (Intel Xeon).", "r²SCAN single point with independent-particle optics (32 atoms, 576 k-points, 1 k-point for the optics, 60 empty bands, spin-polarised): 19 min on 16 vCPUs (Intel Xeon).", "Together these used 9.6 vCPU-hours."]}}